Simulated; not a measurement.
{"formula": "LiAgSn2Cl6", "space_group": "R3", "property": "refractive index and optical absorption", "method": {"name": "r²SCAN+rVV10 by independent particles, moved to HSE06's gap, without excitons, local fields, phonons or spin–orbit coupling", "program": "dft", "known_error": "In our tests on 54 crystals with direct gaps over 1.2 eV, it missed the refractive index measured below the gap by 3% on average, while Abbe numbers were about a quarter too high, and absorption near the edge was often only half the measured."}, "notes": ["The onsets rest on HSE06's gap, which is too narrow in such halides, and leave out excitons, which lower a real edge and so take back part of that error. In our tests on five, that gap lay from 1.5 eV under the measured edge of absorption to 0.3 above it.", "If this is a halide perovskite, its gap with the coupling is far too narrow: in our tests by 0.5 eV with germanium, and in static cubic cells by 1.1 to 2.1 with tin and 1.5 with lead.", "Coordinates of k are in the reciprocal axes of the conventional cell.", "The remaining notes are on the crystal's structure and ground state.", "r²SCAN+rVV10 puts Cu's and Ag's filled d levels too high, so such a compound's gap is typically 1 to 2 eV too narrow, and can close."], "caution": "Some of these results are doubtful; see the notes after them.", "structure": {"cell": {"a": 7.12, "c": 17.751}, "sites": [["Li", "3a", 0, 0, 0], ["Ag", "3a", 0, 0, 0.4895], ["Sn", "3a", 0, 0, 0.1993], ["Sn", "3a", 0, 0, 0.6932], ["Cl", "9b", 0.0106, 0.4151, 0.2678], ["Cl", "9b", 0.0453, 0.7498, 0.0999]], "relaxed_in": "r²SCAN+rVV10", "starting_structure": "a calculated one from the Alexandria database"}, "values": {"refractive_index_at_long_wavelengths": 1.99, "electronic_permittivity": 3.95, "refractive_index_at_589_nm": 2.05, "refractive_index_at_589_nm_by_polarisation": {"across c": 2.07, "along c": 2.02}, "birefringence_at_long_wavelengths": 0.034, "birefringence_at_589_nm": 0.043, "abbe_number": 21, "onset_of_direct_absorption_at_1_per_μm_eV": 4.46, "onset_above_band_gap_eV": 0.13, "onset_of_direct_absorption_at_10_per_μm_eV": 4.55, "direct_absorption_at_589_nm_per_μm": 0, "efficiency_of_an_ideal_solar_cell_0.5_μm_thick_by_direct_absorption_percent": 0.0}, "ground_state": {"method": "r²SCAN+rVV10", "program": "dft", "energy_above_hull_meV_per_atom": 35, "magnetic_order": "none"}, "notes_on_the_results": {"notes": ["Every transition is moved up by 0.76 eV, which makes the least direct gap 4.46 eV, as in HSE06. The band gap in HSE06 is 4.34 eV, and without phonons nothing is absorbed between the two.", "The transition across r²SCAN+rVV10's least direct gap, at the zone-boundary point k = (0, 0.5, 1), is weak: its Kane energy 2|p|²/m is 0.15 eV, as a mean over polarisations (0.21 across c and 0.04 along c). The first transition at that point whose mean Kane energy is 1 eV or more lies 0.55 eV higher. But absorption is strong just above that gap, so the transition across the least direct gap doesn't describe the edge.", "The polarisations' onsets lie close together: their spread, from where one reaches 1 per μm to where all do, is 0.06 eV.", "Up to 11 eV, the mean ε₂, smoothed by 0.1 eV, has peaks of 5.1 at 5.1 eV, 5.3 at 6.5 eV, 4.4 at 7.2 eV and 4.4 at 8.7 eV.", "Spin–orbit coupling, which is left out, narrows the least direct gap by 0.06 eV, and may move the onsets by as much."]}, "run_times": {"this_property": ["HSE06 single point with band energies (10 atoms, 3×3×3 k-mesh, bands at 4 k-points): 27 s on 16 vCPUs (Intel Xeon).", "r²SCAN+rVV10 single point with independent-particle optics (10 atoms, 4×4×4 k-mesh, 94 bands, k·p interpolation between the k-points): 70 s on 4 vCPUs (Intel Xeon).", "r²SCAN+rVV10 single point with independent-particle optics (10 atoms, 4×4×4 k-mesh, 1 k-point for the optics, 24 empty bands): 29 s on 4 vCPUs (Intel Xeon).", "Together these used 14 vCPU-minutes."]}}